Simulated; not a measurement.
{"fragment": "cyclo[CH2CH2CH2CHCHCH]", "formula": "C6H9", "face": "tetragonal MoSi₂(112)", "about": "Part of a network of reactions for the thermal atomic layer deposition of MoSi2 on itself. The slab was cut from the crystal at rev-vdW-DF2's lattice (a = 3.215, c = 7.867 Å), and is 8.3 Å thick, with its lowest 57% of atoms held and Si outermost. In rev-vdW-DF2 it had the lowest surface energy of 19 endings of 9 low-index faces that aren't polar, each in its smallest cell, at chemical potentials midway between those of the film's equilibria with its two neighbouring solids. In rev-vdW-DF2's tests of this slab with Cl, CO and an adatom, a finer k-mesh than the energies' moved an energy of adsorption by up to 0.02 eV (1.8%), a wider cell (where the site was the same) by 0.03 eV (2.3%), and more held layers by 0.09 eV (7.4%), where the percentages are of those energies' mean size. Its outer atoms shift off their symmetric places, in patterns that lie within 0.02 eV a cell of one another. The film is taken to be this form of the crystal, though it may grow in another, or be amorphous.", "method": "Plane-wave PAW DFT. rev-vdW-DF2 made the structures and vibrations, from starts that learned potentials proposed, and r²SCAN+rVV10, optB88-vdW and RPBE are single points on those structures. optB88-vdW is close kin to rev-vdW-DF2, so their agreement shows little, and RPBE has no dispersion, so it binds large fragments too weakly. A star marks what is adsorbed. Each fragment is alone in its cell on a clean face, where a film that grows is crowded and rough. Energies are electronic, with no zero-point energy unless they say so. The slab is Mo24Si60, with its lowest 48 atoms held, in a cell of 1.24 nm² by 25 Å, with a dipole correction. Its k-mesh is 2×2 shifted for structures and 3×3 for energies, which are extrapolated from a Gaussian smearing of 0.2 eV. Each energy had a search for lower electronic states. rev-vdW-DF2's also tested for a magnet, and the other methods have spin only where it found one. Free molecules and solids were relaxed in rev-vdW-DF2 too, in cells and meshes of their own, and each method has one cutoff for them and the slab. Atoms count as bonded within 1.22 times the sum of their covalent radii plus 0.1 Å, and hollows of different stacking aren't told apart. Wavenumbers are with the slab held still, so by the reduced mass the stretch of a bond to one of its atoms is too low, by up to about half where that atom is much the lighter.", "search": "The learned potential PET-MAD relaxed 112 starts, which were made by docking it at random sites. It then tried 96 changes to the lowest. Another learned potential relaxed 144 more starts. DFT relaxed 5 of the proposed structures.", "known_errors": ["Against 9 binding energies of H, O and small molecules on Ru, Rh and Ir, derived from measurements, the mean absolute error was 0.33 eV (29% of the mean size) in rev-vdW-DF2, 0.49 (43%) in r²SCAN+rVV10, 0.33 (29%) in optB88-vdW and 0.29 (25%) in RPBE. In rev-vdW-DF2, all of them were too strong. RPBE's error is mostly that of NH₃ and two alkanes, which it binds too weakly or not at all. In rev-vdW-DF2, 7 differences between them of over 0.2 eV (0.61 on average) were 25% off, and 100% had the right sign. So rev-vdW-DF2 missed our pass mark (0.2 eV and 25%, with differences under 50% off and 85% right in sign). Trends between faces are barely tested. No measured case had a halogen, a precursor or a large ligand, or was on Mo or a compound.", "A random 75 early fragments were searched again, about three times as hard and from another seed. In rev-vdW-DF2 that found a state over 0.1 eV lower (3% of a mean formation energy) in 6 of them, by at most 0.8 eV. The larger ones among them had had about 50 to 65 starts on PET-MAD, where later ones have 112."], "first_starts_that_became_something_else_on_PET-MAD": {"[CH]1[CH]2[CH2][CH2][CH2][CH]12*": 4}, "formation_energy_eV": {"reaction": "6 CH4(g) → cyclo[CH2CH2CH2CHCHCH]* + 7.5 H2(g)", "rev-vdW-DF2": 4.3, "r²SCAN+rVV10": 4.93, "optB88-vdW": 4.28, "RPBE": 6.17, "range": "1.89 eV, 38% of their mean size (0.65 eV without RPBE)", "signs": "agree"}, "in_rev-vdW-DF2": {"bonded": "C to 1 Si (×3)", "bonds_to_the_slab_Å": {"C1–Si(s)": [1.96], "C3–Si(s)": [1.97], "C14–Si(s)": [1.97]}, "own_bonds_Å": {"C1–C3": 1.56, "C3–C5": 1.53, "C5–C8": 1.53, "C8–C11": 1.53, "C1–C14": 1.56, "C11–C14": 1.53}, "bader_charge_e": -1.63, "bader_charges_e": {"C1": -0.57, "C3": -0.56, "C5": 0.04, "C8": 0.05, "C11": 0.04, "C14": -0.56}, "work_function_eV": {"clean": 4.58, "with_it": 4.16}, "largest_move_of_a_slab_atom_Å": 0.33, "poses_and_their_eV_above_it_on_the_structures_mesh": [["C to 1 Si (×3)", 0.0], ["C to 1 Si", 0.04], ["C to 1 Si (×3)", 0.08], ["C to 1 Si", 0.1]], "structure_Å": "C1 0.00 0.00 1.43; H2 -0.73 -0.73 1.82; C3 1.42 -0.50 1.84; H4 1.28 -1.39 2.47; C5 2.27 0.52 2.59; H6 3.04 -0.01 3.18; H7 2.83 1.16 1.88; C8 1.43 1.44 3.48; H9 0.85 0.85 4.21; H10 2.09 2.11 4.06; C11 0.50 2.28 2.60; H12 1.13 2.84 1.88; H13 -0.04 3.03 3.19; C14 -0.51 1.41 1.84; H15 -1.41 1.27 2.47; Si(s) -0.44 -0.44 -0.43; Si(s) 2.20 -1.14 0.14; Si(s) -1.14 2.19 0.14"}, "run_times": ["a search for a fragment's poses with the learned potential PET-MAD (99 atoms): 688 s on 16 vCPUs (AMD EPYC).", "relaxations with a learned potential, and not DFT (99 atoms): 30 s on one shared H100.", "rev-vdW-DF2 relaxation of a slab, 6 runs (84 to 99 atoms): 23 to 270 s each on 16 vCPUs (AMD EPYC).", "rev-vdW-DF2 single point on a slab, with a search for lower electronic states, 4 runs (84 to 99 atoms): 16 to 290 s each on 16 vCPUs (AMD EPYC).", "r²SCAN+rVV10 single point on a slab, with a search for lower electronic states, 2 runs (84 to 99 atoms): 92 to 135 s each on 16 vCPUs (AMD EPYC).", "optB88-vdW single point on a slab, with a search for lower electronic states, 2 runs (84 to 99 atoms): 29 to 62 s each on 16 vCPUs (AMD EPYC).", "RPBE single point on a slab, with a search for lower electronic states, 2 runs (84 to 99 atoms): 23 to 41 s each on 16 vCPUs (AMD EPYC).", "rev-vdW-DF2 force constants of an adsorbate by finite differences in the DFT code, 3 runs (99 atoms): 512 to 555 s each on 16 vCPUs (AMD EPYC)."]}